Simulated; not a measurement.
{"formula": "Mg31NiO32", "space_group": "Pm-3m", "property": "magnetic ground state among collinear orders", "method": {"name": "r²SCAN+U (U = 2.4 eV on Ni)", "program": "dft", "known_error": "On oxides and halides with a U in our tests, it told rightly whether a magnet has a net moment or is an antiferromagnet in 158 of 184, missed measured ordered moments by 0.3 μB on average, and gave an order to 10 of 11 that really have none. Its competing phases and elements may have used one too. Put on one zero, their energies agreed within 0.13 meV per atom in nine of ten, but about one magnetic run in fifty ended in another state."}, "notes": ["The moments are spins alone, and a site's is that within a sphere whose radius is about 0.4 of its atom's shortest bond.", "A label such as O2 counts that element's sites, in the structure's order.", "In our tests on oxides of divalent Mn or Ni, the gap in r²SCAN with a U was mostly too narrow, by up to 1.8 eV."], "caution": "Some of these results are doubtful; see the notes after them.", "structure": {"cell": {"a": 8.407}, "sites": [["Mg", "1a", 0, 0, 0], ["Mg", "3c", 0, 0.5, 0.5], ["Mg", "3d", 0.5, 0, 0], ["Mg", "12i", 0, 0.2501, 0.2501], ["Mg", "12j", 0.5, 0.2505, 0.2505], ["Ni", "1b", 0.5, 0.5, 0.5], ["O", "6e", 0.25, 0, 0], ["O", "6f", 0.2488, 0.5, 0.5], ["O", "8g", 0.2502, 0.2502, 0.2502], ["O", "12h", 0.2502, 0.5, 0]], "relaxed_in": "r²SCAN+U (U = 2.4 eV on Ni)", "starting_structure": "a guess, made by putting other elements into another crystal's structure, and relaxing or resizing it with learned potentials"}, "values": {"magnetic_order": "ferromagnetic", "kind_of_order_is_decided_in_this_method": false, "net_moment_μB_per_formula_unit": 2.0, "magnetisation_T": 0.039, "site_moments_μB": {"Ni": 1.69, "O2": 0.04}}, "ground_state": {"method": "r²SCAN+U", "program": "dft", "energy_above_hull_meV_per_atom": 1}, "notes_on_the_results": {"notes": ["The magnetic order is undecided, since the lowest states are too close to rank with confidence. One of them has opposed spins and no net moment, and the values are for another. The spins lie 8.4 Å or more apart and hardly couple, so they would be paramagnetic at all but the lowest temperatures.", "This is the lowest state found from five collinear starts. With the full k-points, and relaxed only where that promised a gain, the best other state, in which the share of Ni–Ni pairs that are opposed is 1/3 at 8.41 Å, lies within 0.1 meV per Ni of it."]}}